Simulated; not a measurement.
{"series": "A vacancy of Ru, in a stack of amorphous SiO₂ between Ru(0001) electrodes with 1.1 more O per nm², by its depth", "what_changes": "its depth", "about": "These values are gathered from the members' own records, and the series may have further members that aren't given here. A pair of members is compared in the methods that have both. The methods disagree on it if two put it in opposite orders, each by more than any stated margin, and it's otherwise too close to tell if one is within that margin. Signs are counted likewise. A percentage is null where the mean size is within the margin. Agreement between methods doesn't show that they're right.", "quantities": [{"quantity": "the formation energy at the electrode's Fermi level, with atoms from their elements, in eV", "methods_and_checks": ["Plane-wave PAW DFT, with waves that fade out about a cutoff of 510 eV and end at 561, a shifted 2×2×1 k-mesh and 0.2 eV of Gaussian smearing, extrapolated to none. The meta-GGA r²SCAN relaxed all the atoms, and so did the screened hybrid HSE06 for a defect that was put over 3.5 Å into the oxide. The other values, with the meta-GGA LAK's and the GGA PBEsol's, are single points on r²SCAN's structures. Each functional's last run had a search for lower electronic states, and a free spin unless a note says otherwise. A hybrid gives the oxide the widest gap of these, and is the least suited to the metal. Against 10 measured barriers for electrons, in stacks with stoichiometric interfaces, HSE06 was 1.34 eV off on average (42% of their size), mostly too low. That failed our check, as it did no better between like cases than predicting no change. Against 8 measured barriers for electrons, in stacks with oxidised interfaces, HSE06 was 0.80 eV off on average (25% of their size), mostly too low. That failed our check, as it did no better between like cases than predicting no change. A defect's shift of the barrier had the measured sign in 9 of 9 cases in HSE06, as a median over sites, though 7 of those medians were under 0.1 eV. No formation energy or size of a shift was checked. The members also differ in their sites' own bonding. The cell is neutral, so any charge on the defect comes from the electrodes, whose Fermi level sets it. Every value is for this cell's 10.5 × 10¹³ defects per cm², with no correction to a lone defect. Inside the oxide that density favours smaller charges, lowers a positive defect's levels and raises a negative one's. No value has vibrations or temperature."], "members": [{"member": "4.2 Å inside the electrode from interface 1, where Ru44 had twelve Ru", "note": "With a free spin HSE06 makes a false magnet of this electrode (0.32 μB on its average atom), so its values here have no spin. In LAK the spins of far atoms differ from the clean stack's, which adds noise to that energy.", "HSE06": 3.02, "LAK": 2.34, "r²SCAN": 2.75, "PBEsol": 3.04}, {"member": "in the electrode's outer plane at interface 1, where Ru74 had nine Ru and one O", "note": "With a free spin HSE06 makes a false magnet of this electrode (0.32 μB on its average atom), so its values here have no spin.", "HSE06": 1.14, "LAK": 0.77, "r²SCAN": 1.09, "PBEsol": 1.25}], "agreement": {"margin": 0.05, "all methods": {"on_each_member's_sign": {"agree": 2, "disagree": 0}, "on_each_pair's_order": {"agree": 1, "disagree": 0}}, "LAK against HSE06": {"on_each_member's_sign": {"agree": 2, "disagree": 0}, "on_each_pair's_order": {"agree": 1, "disagree": 0}, "mean_difference": -0.525, "mean_absolute_difference_as_percent_of_the_mean_size": 25.2, "mean_absolute_difference_in_changes_between_members_as_percent_of_their_mean_size": 16.5}, "r²SCAN against HSE06": {"on_each_member's_sign": {"agree": 2, "disagree": 0}, "on_each_pair's_order": {"agree": 1, "disagree": 0}, "mean_difference": -0.16, "mean_absolute_difference_as_percent_of_the_mean_size": 7.7, "mean_absolute_difference_in_changes_between_members_as_percent_of_their_mean_size": 11.7}, "PBEsol against HSE06": {"on_each_member's_sign": {"agree": 2, "disagree": 0}, "on_each_pair's_order": {"agree": 1, "disagree": 0}, "mean_difference": 0.065, "mean_absolute_difference_as_percent_of_the_mean_size": 3.1, "mean_absolute_difference_in_changes_between_members_as_percent_of_their_mean_size": 4.8}}}, {"quantity": "the shift of the electron barrier at the nearer interface, in eV", "methods_and_checks": ["Plane-wave PAW DFT, with waves that fade out about a cutoff of 510 eV and end at 561, a shifted 2×2×1 k-mesh and 0.2 eV of Gaussian smearing, extrapolated to none. The meta-GGA r²SCAN relaxed all the atoms, and so did the screened hybrid HSE06 for a defect that was put over 3.5 Å into the oxide. The other values, with the meta-GGA LAK's and the GGA PBEsol's, are single points on r²SCAN's structures. Each functional's last run had a search for lower electronic states, and a free spin unless a note says otherwise. A hybrid gives the oxide the widest gap of these, and is the least suited to the metal. Against 10 measured barriers for electrons, in stacks with stoichiometric interfaces, HSE06 was 1.34 eV off on average (42% of their size), mostly too low. That failed our check, as it did no better between like cases than predicting no change. Against 8 measured barriers for electrons, in stacks with oxidised interfaces, HSE06 was 0.80 eV off on average (25% of their size), mostly too low. That failed our check, as it did no better between like cases than predicting no change. A defect's shift of the barrier had the measured sign in 9 of 9 cases in HSE06, as a median over sites, though 7 of those medians were under 0.1 eV. No formation energy or size of a shift was checked. The members also differ in their sites' own bonding. The cell is neutral, so any charge on the defect comes from the electrodes, whose Fermi level sets it. Every value is for this cell's 10.5 × 10¹³ defects per cm², with no correction to a lone defect. Inside the oxide that density favours smaller charges, lowers a positive defect's levels and raises a negative one's. No value has vibrations or temperature."], "members": [{"member": "4.2 Å inside the electrode from interface 1, where Ru44 had twelve Ru", "note": "With a free spin HSE06 makes a false magnet of this electrode (0.32 μB on its average atom), so its values here have no spin. In LAK the spins of far atoms differ from the clean stack's, which adds noise to that energy.", "HSE06": -0.02, "LAK": 0.0, "r²SCAN": 0.0, "PBEsol": 0.0}, {"member": "in the electrode's outer plane at interface 1, where Ru74 had nine Ru and one O", "note": "With a free spin HSE06 makes a false magnet of this electrode (0.32 μB on its average atom), so its values here have no spin.", "HSE06": -0.05, "LAK": -0.05, "r²SCAN": -0.04, "PBEsol": -0.03}], "agreement": {"margin": 0.02, "all methods": {"on_each_member's_sign": {"agree": 1, "disagree": 0, "too_close_to_tell": 1}, "on_each_pair's_order": {"agree": 1, "disagree": 0}}, "LAK against HSE06": {"on_each_member's_sign": {"agree": 1, "disagree": 0, "too_close_to_tell": 1}, "on_each_pair's_order": {"agree": 1, "disagree": 0}, "mean_difference": 0.01, "mean_absolute_difference_as_percent_of_the_mean_size": 28.6, "mean_absolute_difference_in_changes_between_members_as_percent_of_their_mean_size": 66.7}, "r²SCAN against HSE06": {"on_each_member's_sign": {"agree": 1, "disagree": 0, "too_close_to_tell": 1}, "on_each_pair's_order": {"agree": 1, "disagree": 0}, "mean_difference": 0.015, "mean_absolute_difference_as_percent_of_the_mean_size": 42.9, "mean_absolute_difference_in_changes_between_members_as_percent_of_their_mean_size": 33.3}, "PBEsol against HSE06": {"on_each_member's_sign": {"agree": 1, "disagree": 0, "too_close_to_tell": 1}, "on_each_pair's_order": {"agree": 1, "disagree": 0}, "mean_difference": 0.02, "mean_absolute_difference_as_percent_of_the_mean_size": 57.1, "mean_absolute_difference_in_changes_between_members_as_percent_of_their_mean_size": 0.0}}}]}